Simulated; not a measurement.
{"series": "Dopants on 6.25% of the Sr sites of cubic SrTiO₃ (1.0×10²¹ cm⁻³)", "what_changes": "the dopant", "about": "These values are gathered from the members' own records, and the series may have further members that aren't given here. A pair of members is compared in the methods that have both. The methods disagree on it if two put it in opposite orders, each by more than any stated margin, and it's otherwise too close to tell if one is within that margin. Signs are counted likewise. A percentage is null where the mean size is within the margin. Agreement between methods doesn't show that they're right.", "quantities": [{"quantity": "free electrons for each dopant, with holes negative", "methods_and_checks": ["Plane-wave PAW calculations in VASP 6.6.1 (our patched build) of ordered supercells with the undoped lattice, on r²SCAN's structures (with rVV10 in a layered host), with no spin–orbit coupling. Our own script unfolds their bands onto the host's."], "members": [{"member": "Y", "note": "Some starts went lower by distorting the host throughout the cell, and those forms weren't taken.", "HSE06": 1.0, "r²SCAN": 1.0, "TASK": 1.0, "LAK": 1.0}, {"member": "La", "note": "Some starts went lower by distorting the host throughout the cell, and those forms weren't taken.", "HSE06": 1.0, "r²SCAN": 1.0, "TASK": 1.0, "LAK": 1.0}, {"member": "Ce", "note": "Some starts went lower by distorting the host throughout the cell, and those forms weren't taken. In r²SCAN, TASK and LAK it has a moment.", "r²SCAN": 1.0, "TASK": 1.0, "LAK": 1.0}], "agreement": {"margin": 0.15, "all methods": {"on_each_member's_sign": {"agree": 3, "disagree": 0}, "on_each_pair's_order": {"agree": 0, "disagree": 0, "too_close_to_tell": 3}}, "TASK against r²SCAN": {"on_each_member's_sign": {"agree": 3, "disagree": 0}, "on_each_pair's_order": {"agree": 0, "disagree": 0, "too_close_to_tell": 3}, "mean_difference": 0.0, "mean_absolute_difference_as_percent_of_the_mean_size": 0.0, "mean_absolute_difference_in_changes_between_members_as_percent_of_their_mean_size": null}, "LAK against r²SCAN": {"on_each_member's_sign": {"agree": 3, "disagree": 0}, "on_each_pair's_order": {"agree": 0, "disagree": 0, "too_close_to_tell": 3}, "mean_difference": 0.0, "mean_absolute_difference_as_percent_of_the_mean_size": 0.0, "mean_absolute_difference_in_changes_between_members_as_percent_of_their_mean_size": null}, "HSE06 against r²SCAN": {"on_each_member's_sign": {"agree": 2, "disagree": 0}, "on_each_pair's_order": {"agree": 0, "disagree": 0, "too_close_to_tell": 1}, "mean_difference": 0.0, "mean_absolute_difference_as_percent_of_the_mean_size": 0.0, "mean_absolute_difference_in_changes_between_members_as_percent_of_their_mean_size": null}}}, {"quantity": "the change in the gap between the host's band edges, at the undoped lattice, in eV", "methods_and_checks": ["Plane-wave PAW calculations in VASP 6.6.1 (our patched build) of ordered supercells with the undoped lattice, on r²SCAN's structures (with rVV10 in a layered host), with no spin–orbit coupling. Our own script unfolds their bands onto the host's. None of these functionals has the carriers' dynamical screening, which narrows a real doped crystal's gap, and only the hybrid has part of their exchange. The gap's narrowing by carriers missed our check: for Si in β-Ga₂O₃ and Zn in GaAs, HSE06 gave only about 12% of that inferred from measurements, and the meta-GGAs about 5%. For 11 isovalent dopants in tetrahedral hosts and In₂O₃, HSE06's change of gap, with the lattice free, always had the measured sign, and a median error of 0.02 eV, or 18% (15 to 34% in the meta-GGAs). It missed our check on the differences between one host's dopants. The array's shape matters. For 147 dopants in two shapes of cell, scaled to one concentration, r²SCAN's change of gap differed by a median of 0.012 eV (28% of it), and for one in ten by over 0.04 eV, or more than its own size. The edges are the host's own, at R and at Γ, and each is the mean of any states that the dopant splits, at one k-point of the cell. Its own states, a split-off one or another valley may lie further into the gap."], "members": [{"member": "Y", "note": "Some starts went lower by distorting the host throughout the cell, and those forms weren't taken.", "HSE06": 0.07, "r²SCAN": 0.103, "TASK": 0.118, "LAK": 0.104}, {"member": "La", "note": "Some starts went lower by distorting the host throughout the cell, and those forms weren't taken.", "HSE06": 0.082, "r²SCAN": 0.116, "TASK": 0.131, "LAK": 0.117}, {"member": "Ce", "note": "Some starts went lower by distorting the host throughout the cell, and those forms weren't taken. In r²SCAN, TASK and LAK it has a moment.", "r²SCAN": 0.121, "TASK": 0.137, "LAK": 0.119}], "agreement": {"margin": 0.01, "all methods": {"on_each_member's_sign": {"agree": 3, "disagree": 0}, "on_each_pair's_order": {"agree": 2, "disagree": 0, "too_close_to_tell": 1}}, "TASK against r²SCAN": {"on_each_member's_sign": {"agree": 3, "disagree": 0}, "on_each_pair's_order": {"agree": 2, "disagree": 0, "too_close_to_tell": 1}, "mean_difference": 0.0153, "mean_absolute_difference_as_percent_of_the_mean_size": 13.5, "mean_absolute_difference_in_changes_between_members_as_percent_of_their_mean_size": 5.6}, "LAK against r²SCAN": {"on_each_member's_sign": {"agree": 3, "disagree": 0}, "on_each_pair's_order": {"agree": 2, "disagree": 0, "too_close_to_tell": 1}, "mean_difference": 0.0, "mean_absolute_difference_as_percent_of_the_mean_size": 1.2, "mean_absolute_difference_in_changes_between_members_as_percent_of_their_mean_size": 16.7}, "HSE06 against r²SCAN": {"on_each_member's_sign": {"agree": 2, "disagree": 0}, "on_each_pair's_order": {"agree": 1, "disagree": 0}, "mean_difference": -0.0335, "mean_absolute_difference_as_percent_of_the_mean_size": 30.6, "mean_absolute_difference_in_changes_between_members_as_percent_of_their_mean_size": 7.7}}}, {"quantity": "the change in the gap once the lattice is free, in eV", "methods_and_checks": ["Plane-wave PAW calculations in VASP 6.6.1 (our patched build) of ordered supercells with the undoped lattice, on r²SCAN's structures (with rVV10 in a layered host), with no spin–orbit coupling. Our own script unfolds their bands onto the host's. None of these functionals has the carriers' dynamical screening, which narrows a real doped crystal's gap, and only the hybrid has part of their exchange. The gap's narrowing by carriers missed our check: for Si in β-Ga₂O₃ and Zn in GaAs, HSE06 gave only about 12% of that inferred from measurements, and the meta-GGAs about 5%. For 11 isovalent dopants in tetrahedral hosts and In₂O₃, HSE06's change of gap, with the lattice free, always had the measured sign, and a median error of 0.02 eV, or 18% (15 to 34% in the meta-GGAs). It missed our check on the differences between one host's dopants. The array's shape matters. For 147 dopants in two shapes of cell, scaled to one concentration, r²SCAN's change of gap differed by a median of 0.012 eV (28% of it), and for one in ten by over 0.04 eV, or more than its own size. The edges are the host's own, at R and at Γ, and each is the mean of any states that the dopant splits, at one k-point of the cell. Its own states, a split-off one or another valley may lie further into the gap. To that is added the undoped host's change of gap, in r²SCAN, under the strain that would free the doped cell."], "members": [{"member": "Y", "note": "Some starts went lower by distorting the host throughout the cell, and those forms weren't taken.", "HSE06": 0.076, "r²SCAN": 0.109, "TASK": 0.124, "LAK": 0.11}, {"member": "La", "note": "Some starts went lower by distorting the host throughout the cell, and those forms weren't taken.", "HSE06": 0.079, "r²SCAN": 0.113, "TASK": 0.128, "LAK": 0.114}, {"member": "Ce", "note": "Some starts went lower by distorting the host throughout the cell, and those forms weren't taken. In r²SCAN, TASK and LAK it has a moment.", "r²SCAN": 0.12, "TASK": 0.136, "LAK": 0.119}], "agreement": {"margin": 0.01, "all methods": {"on_each_member's_sign": {"agree": 3, "disagree": 0}, "on_each_pair's_order": {"agree": 0, "disagree": 0, "too_close_to_tell": 3}}, "TASK against r²SCAN": {"on_each_member's_sign": {"agree": 3, "disagree": 0}, "on_each_pair's_order": {"agree": 1, "disagree": 0, "too_close_to_tell": 2}, "mean_difference": 0.0153, "mean_absolute_difference_as_percent_of_the_mean_size": 13.5, "mean_absolute_difference_in_changes_between_members_as_percent_of_their_mean_size": null}, "LAK against r²SCAN": {"on_each_member's_sign": {"agree": 3, "disagree": 0}, "on_each_pair's_order": {"agree": 0, "disagree": 0, "too_close_to_tell": 3}, "mean_difference": 0.000333, "mean_absolute_difference_as_percent_of_the_mean_size": 0.9, "mean_absolute_difference_in_changes_between_members_as_percent_of_their_mean_size": null}, "HSE06 against r²SCAN": {"on_each_member's_sign": {"agree": 2, "disagree": 0}, "on_each_pair's_order": {"agree": 0, "disagree": 0, "too_close_to_tell": 1}, "mean_difference": -0.0335, "mean_absolute_difference_as_percent_of_the_mean_size": 30.2, "mean_absolute_difference_in_changes_between_members_as_percent_of_their_mean_size": null}}}, {"quantity": "the Fermi level's depth into the conduction band, in eV", "methods_and_checks": ["Plane-wave PAW calculations in VASP 6.6.1 (our patched build) of ordered supercells with the undoped lattice, on r²SCAN's structures (with rVV10 in a layered host), with no spin–orbit coupling. Our own script unfolds their bands onto the host's. The rise of the absorption edge, or of the Fermi level over the valence edge, missed our check: for 10 donors in oxides and GaN, HSE06's was always above the measured one, by a median of 0.24 eV, or 82%, and the meta-GGAs' by 0.23 to 0.29 eV. It had the right order in 39 of the 41 pairs of one lab's samples that differ by over 0.05 eV. Between two shapes of cell, for 120 donors and acceptors in r²SCAN, the dopant's effect on the Fermi level differed by a median of 0.006 eV (2% of its depth), and for one in ten by over 0.04 eV (9%). Its effect on the mass differed by under 4% of the mass for nine in ten."], "members": [{"member": "Y", "note": "Some starts went lower by distorting the host throughout the cell, and those forms weren't taken.", "HSE06": 0.179, "r²SCAN": 0.154, "TASK": 0.14, "LAK": 0.15}, {"member": "La", "note": "Some starts went lower by distorting the host throughout the cell, and those forms weren't taken.", "HSE06": 0.177, "r²SCAN": 0.151, "TASK": 0.137, "LAK": 0.147}, {"member": "Ce", "note": "Some starts went lower by distorting the host throughout the cell, and those forms weren't taken. In r²SCAN, TASK and LAK it has a moment.", "r²SCAN": 0.156, "TASK": 0.143, "LAK": 0.151}], "agreement": {"margin": 0.03, "all methods": {"on_each_member's_sign": {"agree": 3, "disagree": 0}, "on_each_pair's_order": {"agree": 0, "disagree": 0, "too_close_to_tell": 3}}, "TASK against r²SCAN": {"on_each_member's_sign": {"agree": 3, "disagree": 0}, "on_each_pair's_order": {"agree": 0, "disagree": 0, "too_close_to_tell": 3}, "mean_difference": -0.0137, "mean_absolute_difference_as_percent_of_the_mean_size": 8.9, "mean_absolute_difference_in_changes_between_members_as_percent_of_their_mean_size": null}, "LAK against r²SCAN": {"on_each_member's_sign": {"agree": 3, "disagree": 0}, "on_each_pair's_order": {"agree": 0, "disagree": 0, "too_close_to_tell": 3}, "mean_difference": -0.00433, "mean_absolute_difference_as_percent_of_the_mean_size": 2.8, "mean_absolute_difference_in_changes_between_members_as_percent_of_their_mean_size": null}, "HSE06 against r²SCAN": {"on_each_member's_sign": {"agree": 2, "disagree": 0}, "on_each_pair's_order": {"agree": 0, "disagree": 0, "too_close_to_tell": 1}, "mean_difference": 0.0255, "mean_absolute_difference_as_percent_of_the_mean_size": 16.7, "mean_absolute_difference_in_changes_between_members_as_percent_of_their_mean_size": null}}}, {"quantity": "the electrons' optical mass, in free electron masses", "methods_and_checks": ["Plane-wave PAW calculations in VASP 6.6.1 (our patched build) of ordered supercells with the undoped lattice, on r²SCAN's structures (with rVV10 in a layered host), with no spin–orbit coupling. Our own script unfolds their bands onto the host's. The masses missed our check against measured plasma energies: for 10 pairs of host and dopant, HSE06's median error was 32%, and the meta-GGAs' 19 to 34%. In HSE06, Mo in In₂O₃ got no mass, and counts as a miss. P in Ge was within 1%, Sn in In₂O₃ about 10% too light, C in GaAs 45% too heavy, and Nb in SrTiO₃ 65% too light. Two labs' masses for Al in ZnO themselves differ by a factor of 1.8. Between two shapes of cell, for 120 donors and acceptors in r²SCAN, the dopant's effect on the Fermi level differed by a median of 0.006 eV (2% of its depth), and for one in ten by over 0.04 eV (9%). Its effect on the mass differed by under 4% of the mass for nine in ten."], "members": [{"member": "Y", "note": "Some starts went lower by distorting the host throughout the cell, and those forms weren't taken.", "HSE06": 0.687, "r²SCAN": 0.746, "TASK": 0.769, "LAK": 0.778}, {"member": "La", "note": "Some starts went lower by distorting the host throughout the cell, and those forms weren't taken.", "HSE06": 0.685, "r²SCAN": 0.746, "TASK": 0.769, "LAK": 0.778}, {"member": "Ce", "note": "Some starts went lower by distorting the host throughout the cell, and those forms weren't taken. In r²SCAN, TASK and LAK it has a moment.", "r²SCAN": 0.747, "TASK": 0.773, "LAK": 0.778}], "agreement": {"margin": 0.06, "all methods": {"on_each_member's_sign": {"agree": 3, "disagree": 0}, "on_each_pair's_order": {"agree": 0, "disagree": 0, "too_close_to_tell": 3}}, "TASK against r²SCAN": {"on_each_member's_sign": {"agree": 3, "disagree": 0}, "on_each_pair's_order": {"agree": 0, "disagree": 0, "too_close_to_tell": 3}, "mean_difference": 0.024, "mean_absolute_difference_as_percent_of_the_mean_size": 3.2, "mean_absolute_difference_in_changes_between_members_as_percent_of_their_mean_size": null}, "LAK against r²SCAN": {"on_each_member's_sign": {"agree": 3, "disagree": 0}, "on_each_pair's_order": {"agree": 0, "disagree": 0, "too_close_to_tell": 3}, "mean_difference": 0.0317, "mean_absolute_difference_as_percent_of_the_mean_size": 4.2, "mean_absolute_difference_in_changes_between_members_as_percent_of_their_mean_size": null}, "HSE06 against r²SCAN": {"on_each_member's_sign": {"agree": 2, "disagree": 0}, "on_each_pair's_order": {"agree": 0, "disagree": 0, "too_close_to_tell": 1}, "mean_difference": -0.06, "mean_absolute_difference_as_percent_of_the_mean_size": 8.0, "mean_absolute_difference_in_changes_between_members_as_percent_of_their_mean_size": null}}}, {"quantity": "the electrons' optical mass over that of the undoped host's rigid bands with as many, less one, in %", "methods_and_checks": ["Plane-wave PAW calculations in VASP 6.6.1 (our patched build) of ordered supercells with the undoped lattice, on r²SCAN's structures (with rVV10 in a layered host), with no spin–orbit coupling. Our own script unfolds their bands onto the host's. Between two shapes of cell, for 120 donors and acceptors in r²SCAN, the dopant's effect on the Fermi level differed by a median of 0.006 eV (2% of its depth), and for one in ten by over 0.04 eV (9%). Its effect on the mass differed by under 4% of the mass for nine in ten."], "members": [{"member": "Y", "note": "Some starts went lower by distorting the host throughout the cell, and those forms weren't taken.", "HSE06": 0.0, "r²SCAN": 2.0, "TASK": 2.0, "LAK": 2.0}, {"member": "La", "note": "Some starts went lower by distorting the host throughout the cell, and those forms weren't taken.", "HSE06": 0.0, "r²SCAN": 2.0, "TASK": 2.0, "LAK": 2.0}, {"member": "Ce", "note": "Some starts went lower by distorting the host throughout the cell, and those forms weren't taken. In r²SCAN, TASK and LAK it has a moment.", "r²SCAN": 2.0, "TASK": 2.0, "LAK": 2.0}], "agreement": {"margin": 8.0, "all methods": {"on_each_member's_sign": {"agree": 0, "disagree": 0, "too_close_to_tell": 3}, "on_each_pair's_order": {"agree": 0, "disagree": 0, "too_close_to_tell": 3}}, "TASK against r²SCAN": {"on_each_member's_sign": {"agree": 0, "disagree": 0, "too_close_to_tell": 3}, "on_each_pair's_order": {"agree": 0, "disagree": 0, "too_close_to_tell": 3}, "mean_difference": 0.0, "mean_absolute_difference_as_percent_of_the_mean_size": null, "mean_absolute_difference_in_changes_between_members_as_percent_of_their_mean_size": null}, "LAK against r²SCAN": {"on_each_member's_sign": {"agree": 0, "disagree": 0, "too_close_to_tell": 3}, "on_each_pair's_order": {"agree": 0, "disagree": 0, "too_close_to_tell": 3}, "mean_difference": 0.0, "mean_absolute_difference_as_percent_of_the_mean_size": null, "mean_absolute_difference_in_changes_between_members_as_percent_of_their_mean_size": null}, "HSE06 against r²SCAN": {"on_each_member's_sign": {"agree": 0, "disagree": 0, "too_close_to_tell": 2}, "on_each_pair's_order": {"agree": 0, "disagree": 0, "too_close_to_tell": 1}, "mean_difference": -2.0, "mean_absolute_difference_as_percent_of_the_mean_size": null, "mean_absolute_difference_in_changes_between_members_as_percent_of_their_mean_size": null}}}, {"quantity": "the lattice's mean linear strain over the dopants' density, in Å³", "methods_and_checks": ["r²SCAN in VASP 6.6.1 (our patched build): the stress of an ordered supercell, relaxed at the undoped lattice, over the host's stiffness. Against measured lattices, for 17 dopants in Si, Ge, diamond, GaAs, GaSb and two oxides, the median error in the strain over the dopants' density was 0.25 Å³, or 9%, with every sign right, which passed our check. In those oxides, Nb's in SrTiO₃ was 1% too large, and Sn's in In₂O₃ 37% too small. It has no layered host."], "members": [{"member": "Y", "note": "Some starts went lower by distorting the host throughout the cell, and those forms weren't taken.", "r²SCAN": -0.82}, {"member": "La", "note": "Some starts went lower by distorting the host throughout the cell, and those forms weren't taken.", "r²SCAN": 0.44}, {"member": "Ce", "note": "Some starts went lower by distorting the host throughout the cell, and those forms weren't taken. In r²SCAN, TASK and LAK it has a moment.", "r²SCAN": 0.1}]}, {"quantity": "the scattering potential for electrons, in eV Å³", "methods_and_checks": ["Plane-wave PAW calculations in VASP 6.6.1 (our patched build) of ordered supercells with the undoped lattice, on r²SCAN's structures (with rVV10 in a layered host), with no spin–orbit coupling. Our own script unfolds their bands onto the host's. The array folds host states near the conduction edge onto each other, and the dopant's self-consistent potential mixes them. The scattering potential is the root-mean-square matrix element between those that first become nearly level, about 0.09 eV from the edge and 0.80 Å⁻¹ apart, times the cell's volume. Where a second band is nearly level at the same wavevector, the mean includes the element with it too, which may be zero by symmetry. In the Born approximation the rate of scattering between them goes as its square. It isn't a mobility, and says nothing of scattering between other states. It's left out where the dopant mixes them strongly with further levels. It hasn't been checked against measurements."], "members": [{"member": "Y", "note": "Some starts went lower by distorting the host throughout the cell, and those forms weren't taken.", "HSE06": 7.0, "r²SCAN": 5.0, "TASK": 4.0, "LAK": 5.0}, {"member": "Ce", "note": "Some starts went lower by distorting the host throughout the cell, and those forms weren't taken. In r²SCAN, TASK and LAK it has a moment.", "r²SCAN": 11.0, "TASK": 12.0, "LAK": 8.0}], "agreement": {"margin": 10.0, "all methods": {"on_each_member's_sign": {"agree": 0, "disagree": 0, "too_close_to_tell": 2}, "on_each_pair's_order": {"agree": 0, "disagree": 0, "too_close_to_tell": 1}}, "TASK against r²SCAN": {"on_each_member's_sign": {"agree": 1, "disagree": 0, "too_close_to_tell": 1}, "on_each_pair's_order": {"agree": 0, "disagree": 0, "too_close_to_tell": 1}, "mean_difference": 0.0, "mean_absolute_difference_as_percent_of_the_mean_size": null, "mean_absolute_difference_in_changes_between_members_as_percent_of_their_mean_size": null}, "LAK against r²SCAN": {"on_each_member's_sign": {"agree": 0, "disagree": 0, "too_close_to_tell": 2}, "on_each_pair's_order": {"agree": 0, "disagree": 0, "too_close_to_tell": 1}, "mean_difference": -1.5, "mean_absolute_difference_as_percent_of_the_mean_size": null, "mean_absolute_difference_in_changes_between_members_as_percent_of_their_mean_size": null}}}]}